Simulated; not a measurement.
{"formula": "CdSbP", "space_group": "C2", "property": "point defect", "of": {"defect": "N on P's site"}, "method": {"name": "r²SCAN+rVV10 supercell at one k-point, searched from several starting structures in PBEsol, corrected for its size, and set against HSE06's band edges", "program": "VASP 6.6.1, with our DFT code for the band edges and the permittivity, and pydefect 0.10.1 for the correction"}, "notes": ["Charges from +2 to −2 were calculated, in a supercell of 48 atoms whose images lie 11.5 Å apart. There, at one mean-value k-point, away from Γ, VASP relaxed 19 defect structures with PBEsol, and then, with r²SCAN+rVV10, the best at each charge that the defect held. A relaxation stops, often at its first step in the second functional, once it is predicted to gain under 4 meV more in the first or 8 meV in the second, and that gain is counted. One that runs out of steps may have up to 50 meV left. The size correction (after Kumagai and Oba) uses a static permittivity of 19 to 24 by axis."], "caution": "Some of these results are doubtful; see the notes after them.", "structure": {"cell": {"a": 4.75, "b": 11.494, "c": 6.212, "beta": 111.72}, "sites": [["Cd", "2a", 0, 0, 0], ["Cd", "2b", 0, 0.3053, 0.5], ["Sb", "4c", 0.0273, 0.6653, 0.7815], ["P", "4c", 0.1934, 0.358, 0.1681]], "relaxed_in": "r²SCAN+rVV10", "starting_structure": "a calculated one from the Alexandria database"}, "values": {"host_band_gap_eV": 0.71, "stable_charges": [0], "transition_levels": [], "formation_energy_with_fermi_level_at_valence_band_top_eV": {"0": 2.1, "-1": 3.31, "-2": 4.27}, "formation_energy_with_fermi_level_in_mid_gap_eV": 2.1, "growth_for_these_energies": {"favours_the_defect": "most", "chemical_potentials_from_elements_at_0_K_eV": {"N": -1.03, "P": -0.18}, "in_equilibrium_with": ["the phases into which the crystal would decompose, in its place", "N₂ gas at 1000 K and 1 bar", "elemental Sb", "solid CdP₂ from the Materials Project", "solid CdSb from the Materials Project"]}}, "ground_state": {"method": "r²SCAN+rVV10", "program": "our DFT code", "energy_above_hull_meV_per_atom": 64, "magnetic_order": "none"}, "repeats": [{"of": "the study of a defect", "report": ["With r²SCAN+rVV10, our DFT code recomputed the charge states that are stable or nearly so, on VASP's structures, with its own PAW files and elemental energies. The conditions of growth, the permittivity and HSE06's shift of the band edges weren't recomputed. Our DFT code's orbitals weren't examined, so VASP's runs decide which states count, and which of them move with a band edge. VASP's values are in brackets. Counting from the valence-band top, it has no level in the gap. The defect's formation energy in mid-gap is 2.24 eV (2.10 eV).", "VASP finds no donor level, and the states that our DFT code repeated give none. VASP finds no acceptor level, and the states that our DFT code repeated give none."], "run_times": {"this_calculation": ["Our DFT code, r²SCAN+rVV10 single point, 2 runs (48 atoms, 1 k-point): 36 to 41 s each on 4 vCPUs.", "Our DFT code, r²SCAN+rVV10 single point with band energies, 2 runs (6 atoms, 180 k-points): 20 s (bands at 4 k-points) and 20 s (bands at 26 k-points) on 4 vCPUs (Intel Xeon).", "Together these used 7.8 vCPU-minutes."]}}], "notes_on_the_results": {"notes": ["Aligned by the mean electrostatic potential, HSE06's valence-band top lies 0.14 eV below r²SCAN+rVV10's, and its conduction-band bottom 0.12 eV above r²SCAN+rVV10's, whose gap is 0.45 eV with the supercell's settings. These values leave out spin–orbit coupling, which hardly changes the ground state's gap. Unless it is said below, a deep level stays put while those edges move, so its depth changes by that edge's shift.", "The defect is neutral at every Fermi level, with no level in the gap. No negative state was found to be stable in the gap (though the crossing (0/−1) lies only 0.50 eV inside the conduction band).", "At a charge of 0, it has 1 P at 1.73 Å, 1 Sb at 2.15 Å and 2 Cd at 2.45 to 2.51 Å, where P had 1 P at 2.21 Å, 1 Sb at 2.54 Å and 2 Cd at 2.62 to 2.65 Å, and lies 0.3 Å off the site.", "At a charge of −2 it or the atoms near it can rearrange, but the best such structure that was found misses being stable by 0.74 eV where it comes nearest: it has 1 P at 1.72 Å, 1 Sb at 2.12 Å and 2 Cd at 2.36 to 2.43 Å, where P had 1 P at 2.21 Å, 1 Sb at 2.54 Å and 2 Cd at 2.62 to 2.65 Å, and lies 0.4 Å off the site, and one Cd atom has moved 1.3 Å off its site.", "These energies put the crystal 64 meV per atom above its competing phases of other formulas, so it is taken as level with them, which narrows the chemical potentials' range or fixes them.", "With the Fermi level at the valence-band top, the formation energy is 3.93 eV at a charge of +2 and 3.56 eV at +1. By these runs those charges are never stable, and in a larger cell the defect may not keep them.", "N₂ is taken as no richer than at 1000 K and 1 bar, and all else is at 0 K. No growth is in equilibrium with so unstable a crystal. Its own atoms' chemical potentials are on average 0.06 eV higher than those that are used, and one element's may be many times that, which would shift the formation energies, but not the levels.", "At a charge of −1, where it isn't stable, the last carriers may be the band's own, which only so small a cell holds near the defect. An electron that might trap itself beside it wasn't sought. Only the nearest neighbours are listed, so longer bonds may be left out.", "The remaining notes are on the crystal's structure and ground state.", "In r²SCAN+rVV10, a gap as narrow as this crystal's is often half the real one, or less."], "on_the_method": {"known_error": "This sort of defect wasn't checked systematically, but donors' levels deeper than 0.1 eV were 0.4 eV from measured ones on average, and anion vacancies' 0.6 eV; formation energies were 0.5 eV off for Schottky and Frenkel pairs, nearly all in halides, and a like calculation of neutral oxygen vacancies was 0.8 eV off."}}, "run_times": {"this_property": ["Our DFT code, r²SCAN single point, 2 runs (6 atoms): 9 s (60 k-points) and 45 s (240 k-points) on 4 vCPUs.", "Our DFT code, r²SCAN single point with band energies, 4 runs (6 atoms, 160 k-points): from 8 s (bands at 20 k-points) to 34 s (bands at 244 k-points) on 4 vCPUs (Intel Xeon), summing to 75 s.", "Our DFT code, HSE06 single point with band energies (6 atoms, 108 k-points, bands at 7 k-points): 2.8 min on 16 vCPUs (Intel Xeon).", "Our DFT code, r²SCAN single point with band energies (6 atoms, 180 k-points, bands at 4 k-points): 12 s on 4 vCPUs (Intel Xeon).", "Our DFT code, r²SCAN DFPT Γ-point phonons, permittivity and Born charges with their ground state (6 atoms, 160 k-points, 1,089-point k-mesh for the density and further k-points of its own for the field's response): 6.4 min on 16 vCPUs (Intel Xeon).", "pydefect, finite-size charge corrections, 18 runs: 1 to 3 s each on 4 vCPUs, summing to 38 s.", "Its runs, timed or not, include those on the perfect crystal, and any on an element, but not those behind its hull of competing phases."]}}